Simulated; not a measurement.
{"material": "amorphous SiO₂/largely crystalline HfO₂ with an oxide layer of 50% Hg and 50% Sn", "family": "dipole layers between amorphous silica and largely crystalline hafnia", "design": {"dopant": "Hg", "codopant": "Sn", "share": 50}, "added_cations_1e14_per_cm2": {"Hg": 3.63, "Sn": 3.63}, "method": "Learned potentials made this structure. NEP89 quenched the two films, and PET-MAD relaxed them, and then, with every mass set to 25 u, melted the middle of the stack at 5000 K, held it at 3200 K for 4.5 ps, cooled it to 1400 K in 9 ps and then to 100 K, and relaxed it. r²SCAN at 500 eV (PAW, Γ point, dipole correction) then relaxed it for up to 12 steps, towards 0.12 eV/Å. Atoms tagged 0 stayed where the potentials put them, and those tagged 2 moved as one body. The undoped stacks' and crystalline oxides' values were calculated beforehand in the DFT code, with the same PAW files. A threshold shift is the vacuum step of a blank, which is the same stack with a layer of HfO₂, less this stack's.", "check_against_measurements": "This method missed its check: for six elements, differences between mean shifts were 0.32 V off, where 0.25 was allowed and predicting no change gives 0.44. That supports a large change's direction, and not its size. The other quantities are unchecked. No measured shift was compared for Hg. No measured shift was compared for Sn.", "limits": "There is no silicon channel, gate metal or fixed charge, and the layer was put at the interface by hand. The potentials have no explicit long-range electrostatics. PET-MAD's energies favour large dipoles more than r²SCAN's do, so it probably exaggerates differences between layers. The slab's free faces can set its gap. The melt's height is fixed by an assumed volume for each oxide, which the added thickness mostly repeats.", "note": "This is one small glass. Its step scatters from glass to glass by 0.6 to 1.2 V, depending on the layer, so only the mean of many is a prediction. A state's shares are as the DFT code divides it among the atoms, and another division would give other shares.", "zero_of_the_shifts": "The blank only adds HfO₂ to HfO₂, which should shift nothing, yet its vacuum step lies 0.26 ± 0.05 V from that of the stack with no layer, for an unknown cause. So the zero of these shifts is unsure by about that much, and those from the blank were mostly more negative than the measured ones.", "threshold_shift_of_all_cells_V": {"mean": -0.387, "standard_error": 0.074, "cells": 104, "mean_from_the_stack_with_no_layer": -0.126}, "r2SCAN": {"vacuum_step_hafnia_less_silica_eV": -0.977, "slab_gap_eV": 1.964, "highest_filled_state_shares": {"O": 0.95, "Si": 0.0, "Hf": 0.05, "Hg": 0.0, "Sn": 0.0}, "lowest_empty_state_shares": {"O": 0.45, "Si": 0.01, "Hf": 0.02, "Hg": 0.49, "Sn": 0.04}, "threshold_shift_V": -0.683, "largest_force_left_eV_per_angstrom": 0.122, "dopants": {"Hg": {"effective_coordination_number": 2.21, "oxygen_bond_angstrom": 2.056, "share_of_its_oxygens_on_Si": 0.38, "share_of_its_oxygens_on_Hf": 0.62}, "Sn": {"effective_coordination_number": 5.0, "oxygen_bond_angstrom": 2.026, "share_of_its_oxygens_on_Si": 0.3, "share_of_its_oxygens_on_Hf": 0.75}}, "Si_O_Si_bridges": 44, "oxygens_on_one_Si": 8, "O_O_bonds": 0}, "structure_from_the_learned_potentials": {"cell_angstrom": [10.5, 10.5, 29.0], "elements": "O O O O O O Si O O O O Si O Si O O O O O O Si Si O O O Si O O Si Si O O Si O O O Si Si O O O Si O Si O Si O O O O O Si Si Si O O Si Si O Si O Si O Si O O O Si O O O Si O Hf Hf O O Hf O Hf Hf O O Hf O O Hf O O O O O Hf Hf Hf O O O O O O Hf O Hf O O O Hf O Hf O Hf Hf Hf O O Hf O O O O O O Hf O O O O O O O O Hf O O O Hf Hf O O Hf Hf O O Hg Sn Sn O Hg O Sn O O Sn O O O O O O O O Hg Hg", "tags": "01110010100100101010101110010100001011001011010001100111001001001101110112221122112222222111111122212222122211122111112121111222112112212122211111111111111111111111", "positions_angstrom": [[5.513, 0.102, 5.433], [8.105, 0.09, 11.852], [9.452, 8.308, 11.685], [9.154, 9.507, 13.977], [1.048, 9.253, 6.197], [4.401, 6.578, 8.321], [4.31, 3.561, 9.6], [0.268, 1.223, 5.392], [4.478, 2.858, 13.733], [9.171, 1.807, 7.378], [7.974, 6.078, 5.264], [3.468, 2.768, 12.481], [6.774, 4.021, 6.242], [9.333, 6.546, 8.006], [7.726, 2.59, 10.9], [2.059, 8.61, 8.51], [5.72, 7.14, 10.575], [5.366, 3.629, 8.324], [9.622, 6.661, 9.651], [2.837, 3.448, 8.884], [4.968, 7.773, 9.284], [8.251, 4.642, 6.042], [4.695, 4.886, 10.383], [5.749, 5.591, 12.758], [2.472, 4.081, 12.546], [6.03, 10.327, 8.447], [4.247, 4.987, 6.279], [6.618, 0.38, 9.831], [10.263, 1.562, 8.531], [2.345, 8.967, 10.019], [8.074, 7.434, 7.451], [4.642, 2.486, 6.025], [9.298, 1.867, 5.758], [9.106, 3.44, 5.32], [9.386, 0.859, 9.712], [2.879, 0.58, 5.932], [7.942, 1.058, 10.547], [10.428, 7.208, 11.002], [4.71, 0.629, 7.906], [7.489, 8.835, 5.337], [2.565, 1.41, 12.725], [4.408, 0.924, 6.316], [1.3, 8.015, 10.754], [2.346, 10.374, 15.237], [7.22, 0.104, 7.394], [1.979, 5.444, 11.805], [5.75, 8.758, 8.21], [9.016, 5.047, 7.432], [2.831, 7.26, 6.376], [1.201, 2.337, 10.846], [2.123, 10.474, 10.494], [1.318, 0.357, 6.312], [1.547, 7.996, 7.103], [1.442, 3.476, 9.71], [10.407, 6.99, 15.112], [1.531, 4.967, 10.298], [7.268, 7.373, 6.018], [4.265, 6.544, 6.699], [0.246, 4.273, 15.032], [5.257, 3.793, 6.711], [1.049, 0.831, 7.849], [9.38, 9.772, 12.378], [5.643, 7.14, 6.057], [7.098, 10.354, 5.782], [4.19, 2.581, 10.974], [3.921, 8.702, 10.11], [0.276, 7.023, 7.386], [1.487, 0.938, 11.609], [3.303, 6.425, 11.851], [0.211, 3.122, 8.764], [8.124, 0.929, 5.12], [4.883, 6.04, 11.487], [2.178, 4.672, 20.171], [0.485, 1.855, 23.449], [0.485, 7.11, 23.448], [5.738, 3.008, 23.871], [2.233, 7.223, 20.004], [5.75, 3.463, 18.484], [9.239, 8.259, 23.872], [9.236, 9.695, 22.344], [9.076, 8.81, 18.487], [5.723, 8.609, 16.218], [2.23, 8.257, 23.874], [7.485, 7.111, 23.452], [7.484, 0.606, 21.863], [3.984, 0.605, 21.861], [2.235, 4.444, 22.351], [5.736, 8.259, 23.88], [9.236, 5.817, 23.821], [5.774, 4.721, 20.187], [4.032, 2.188, 17.977], [2.288, 9.944, 20.227], [5.723, 8.662, 18.482], [0.56, 6.053, 19.618], [1.042, 5.768, 16.102], [9.384, 7.209, 19.774], [7.488, 3.332, 22.056], [3.985, 5.857, 21.866], [0.488, 5.848, 21.868], [3.726, 0.646, 15.354], [0.487, 3.322, 22.058], [3.984, 7.108, 23.452], [5.732, 0.568, 23.818], [2.234, 9.693, 22.342], [5.744, 9.926, 20.222], [0.485, 8.572, 22.049], [2.238, 5.815, 23.822], [5.737, 4.448, 22.346], [3.998, 7.46, 18.16], [2.286, 8.686, 18.495], [7.401, 2.258, 18.359], [5.735, 9.696, 22.348], [9.239, 4.446, 22.35], [7.537, 6.104, 19.691], [4.008, 9.935, 18.293], [9.304, 4.696, 20.15], [0.521, 0.799, 19.752], [7.384, 10.014, 18.268], [2.233, 3.004, 23.879], [5.608, 1.993, 20.001], [3.986, 3.331, 22.062], [3.972, 4.71, 18.305], [0.538, 4.656, 18.008], [4.008, 6.122, 19.742], [0.91, 7.151, 17.826], [9.234, 0.565, 23.816], [3.986, 8.579, 22.063], [0.484, 0.598, 21.864], [9.342, 9.231, 16.534], [2.769, 6.086, 15.306], [7.484, 5.858, 21.868], [0.468, 9.755, 18.517], [7.416, 0.842, 19.782], [9.236, 3.007, 23.876], [5.733, 5.817, 23.82], [9.294, 1.934, 19.93], [7.486, 1.862, 23.445], [9.119, 3.35, 18.491], [7.484, 8.579, 22.061], [2.234, 0.563, 23.814], [3.984, 1.858, 23.447], [2.353, 3.399, 18.519], [7.468, 7.505, 18.184], [9.12, 9.964, 20.227], [7.446, 9.024, 15.242], [4.134, 2.555, 15.729], [0.47, 2.571, 15.97], [9.068, 2.716, 16.489], [7.697, 3.52, 14.922], [5.76, 3.42, 16.343], [0.24, 8.88, 15.208], [2.368, 3.327, 16.339], [0.515, 6.149, 12.14], [4.004, 0.789, 19.761], [0.181, 0.23, 12.227], [5.75, 7.224, 19.968], [1.861, 9.368, 14.032], [7.525, 4.726, 18.228], [2.051, 9.274, 16.449], [0.596, 2.142, 18.068], [0.973, 0.812, 15.299], [2.305, 1.949, 19.942], [4.278, 7.317, 15.572], [6.93, 3.862, 12.341]]}, "structure_after_r2SCAN": {"cell_angstrom": [10.5, 10.5, 29.0], "elements": "O O O O O O Si O O O O Si O Si O O O O O O Si Si O O O Si O O Si Si O O Si O O O Si Si O O O Si O Si O Si O O O O O Si Si Si O O Si Si O Si O Si O Si O O O Si O O O Si O Hf Hf O O Hf O Hf Hf O O Hf O O Hf O O O O O Hf Hf Hf O O O O O O Hf O Hf O O O Hf O Hf O Hf Hf Hf O O Hf O O O O O O Hf O O O O O O O O Hf O O O Hf Hf O O Hf Hf O O Hg Sn Sn O Hg O Sn O O Sn O O O O O O O O Hg Hg", "tags": "01110010100100101010101110010100001011001011010001100111001001001101110112221122112222222111111122212222122211122111112121111222112112212122211111111111111111111111", "positions_angstrom": [[5.513, 0.102, 5.433], [8.199, 0.03, 11.901], [9.49, 8.288, 11.602], [9.474, 9.326, 13.959], [1.048, 9.253, 6.197], [4.401, 6.578, 8.321], [4.301, 3.558, 9.571], [0.268, 1.223, 5.392], [4.656, 2.788, 13.634], [9.171, 1.807, 7.378], [7.974, 6.078, 5.264], [3.562, 2.745, 12.449], [6.774, 4.021, 6.242], [9.333, 6.546, 8.006], [7.891, 2.504, 10.956], [2.059, 8.61, 8.51], [5.744, 7.117, 10.562], [5.366, 3.629, 8.324], [9.645, 6.617, 9.641], [2.837, 3.448, 8.884], [4.982, 7.766, 9.275], [8.251, 4.642, 6.042], [4.615, 4.91, 10.34], [5.823, 5.453, 12.636], [2.571, 4.061, 12.534], [6.03, 10.327, 8.447], [4.247, 4.987, 6.279], [6.654, 0.349, 9.846], [10.263, 1.562, 8.531], [2.372, 8.957, 10.014], [8.074, 7.434, 7.451], [4.642, 2.486, 6.025], [9.298, 1.867, 5.758], [9.106, 3.44, 5.32], [9.418, 0.798, 9.702], [2.879, 0.58, 5.932], [8.005, 0.957, 10.567], [10.477, 7.172, 10.97], [4.71, 0.629, 7.906], [7.489, 8.835, 5.337], [2.65, 1.404, 12.71], [4.408, 0.924, 6.316], [1.35, 7.987, 10.755], [2.802, 10.012, 15.09], [7.22, 0.104, 7.394], [2.028, 5.428, 11.814], [5.75, 8.758, 8.21], [9.016, 5.047, 7.432], [2.831, 7.26, 6.376], [1.247, 2.331, 10.862], [2.182, 10.474, 10.468], [1.318, 0.357, 6.312], [1.547, 7.996, 7.103], [1.45, 3.468, 9.72], [10.977, 6.638, 14.904], [1.579, 4.957, 10.309], [7.268, 7.373, 6.018], [4.265, 6.544, 6.699], [0.344, 3.907, 15.107], [5.257, 3.793, 6.711], [1.049, 0.831, 7.849], [9.506, 9.712, 12.372], [5.643, 7.14, 6.057], [7.098, 10.354, 5.782], [4.27, 2.572, 10.932], [3.943, 8.68, 10.118], [0.276, 7.023, 7.386], [1.568, 0.929, 11.598], [3.343, 6.428, 11.898], [0.195, 3.118, 8.804], [8.124, 0.929, 5.12], [4.881, 6.032, 11.451], [2.641, 4.237, 20.062], [0.969, 1.412, 23.347], [0.97, 6.667, 23.345], [6.222, 2.565, 23.768], [2.696, 6.819, 19.872], [6.202, 3.062, 18.39], [9.723, 7.816, 23.77], [9.72, 9.252, 22.241], [9.553, 8.381, 18.367], [6.16, 8.158, 16.137], [2.714, 7.814, 23.771], [7.969, 6.668, 23.35], [7.969, 0.163, 21.76], [4.469, 0.162, 21.758], [2.72, 4.001, 22.248], [6.22, 7.816, 23.778], [9.72, 5.374, 23.719], [6.288, 4.281, 20.059], [4.522, 1.887, 17.64], [2.766, 9.509, 20.105], [6.207, 8.23, 18.372], [1.042, 5.636, 19.544], [1.456, 5.401, 16.025], [9.867, 6.777, 19.643], [7.973, 2.889, 21.954], [4.47, 5.414, 21.763], [0.973, 5.405, 21.766], [4.158, 0.35, 15.102], [0.971, 2.88, 21.956], [4.469, 6.665, 23.35], [6.217, 0.125, 23.715], [2.718, 9.25, 22.24], [6.223, 9.502, 20.111], [0.97, 8.129, 21.947], [2.722, 5.372, 23.72], [6.221, 4.005, 22.244], [4.478, 7.054, 18.055], [2.767, 8.277, 18.33], [7.871, 1.88, 18.309], [6.219, 9.253, 22.246], [9.723, 4.003, 22.247], [8.012, 5.674, 19.58], [4.485, 9.549, 18.157], [9.755, 4.263, 20.054], [1.006, 0.348, 19.652], [7.865, 9.604, 18.145], [2.718, 2.562, 23.776], [6.001, 1.557, 19.809], [4.47, 2.888, 21.959], [4.439, 4.314, 18.235], [0.978, 4.235, 17.942], [4.474, 5.729, 19.659], [1.405, 6.715, 17.68], [9.718, 0.122, 23.714], [4.47, 8.136, 21.961], [0.969, 0.156, 21.762], [9.812, 8.704, 16.415], [3.218, 5.617, 15.268], [7.968, 5.415, 21.766], [0.957, 9.344, 18.374], [7.885, 0.405, 19.679], [9.72, 2.564, 23.773], [6.218, 5.374, 23.718], [9.775, 1.496, 19.875], [7.97, 1.419, 23.343], [9.643, 2.903, 18.484], [7.969, 8.136, 21.959], [2.718, 0.12, 23.712], [4.469, 1.415, 23.344], [2.818, 3.006, 18.405], [7.939, 7.079, 18.079], [9.612, 9.541, 20.098], [7.834, 8.711, 15.17], [4.492, 2.261, 15.583], [0.881, 2.18, 15.904], [9.514, 2.019, 16.465], [8.173, 3.364, 15.56], [6.156, 3.229, 16.129], [0.673, 8.549, 15.034], [2.707, 3.046, 16.184], [0.552, 6.122, 12.124], [4.471, 0.288, 19.703], [0.281, 0.201, 12.226], [6.227, 6.798, 19.863], [2.224, 9.122, 13.828], [8.024, 4.316, 18.058], [2.588, 8.847, 16.253], [1.053, 1.748, 18.008], [1.421, 0.42, 15.309], [2.842, 1.507, 19.753], [4.733, 6.845, 15.51], [6.837, 3.876, 11.905]]}, "run_times": ["melt and quench of 2 cells with the learned potential PET-MAD, 64 runs (164 atoms): 2,399 to 5,592 s each on 4 vCPUs (AMD EPYC, Intel Xeon).", "r²SCAN relaxation, 123 runs (164 atoms): 128 to 1,615 s each on 16 vCPUs (AMD EPYC, Intel Xeon).", "HSE06 single point, 4 runs (164 atoms): 412 to 1,012 s each on 16 vCPUs (AMD EPYC, Intel Xeon)."]}